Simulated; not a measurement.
{"formula": "TiRu7O16", "space_group": "Immm", "property": "shifts of the vibrations at Γ with pressure", "method": {"name": "harmonic modes at Γ, from force constants by displacements in r²SCAN, in cells with 2% less and more volume, with the shape and atoms relaxed, in the same magnetic order", "program": "The DFT code, with our own scripts for the modes and their slopes", "known_error": "In our only test on a metal, Sb, the slope was nearly twice the measured one, while in 14 insulators without moments, half of 62 measured slopes, all under 10 cm⁻¹ per GPa, were met within 0.4."}, "notes": ["A Grüneisen parameter is −d ln ν/d ln V, and a slope is that times the frequency over the bulk modulus, both at zero pressure and 0 K.", "In our tests, two codes' Grüneisen parameters differed by up to 0.15 for lines above 170 cm⁻¹, and mostly by up to 0.4 for those from 90 to 150, and none under 90 was compared. For a line near 90 cm⁻¹ that pressure softens fast, they were −5.9 and −4.4.", "The k-points can move a metal's low modes far: in our tests a denser mesh raised one by half in one metal, and made a large imaginary one real in another.", "The remaining notes are on the crystal's structure and ground state.", "Without a U, r²SCAN can turn an insulating oxide or halide with moments into a metal.", "r²SCAN can give a metal moments that are too large, or that the real one lacks, and can choose the wrong order."], "caution": "Some of these results are doubtful; see the notes after them.", "values": {"highest_mode_slope_cm-1_per_GPa": 4.8, "highest_mode_gruneisen_parameter": 1.7, "least_gruneisen_parameter_of_modes_from_50_cm-1": -3.5, "modes": [{"frequency_cm-1": 88, "symmetry": "B2u", "allowed_in": "infrared", "gruneisen_parameter": 3.4, "slope_cm-1_per_GPa": 1.1, "kinetic_energy_and_motion": "Ru 54%, Ti 42%"}, {"frequency_cm-1": 128, "symmetry": "B3g", "allowed_in": "Raman", "gruneisen_parameter": 0.1, "slope_cm-1_per_GPa": 0.1, "kinetic_energy_and_motion": "Ru 90%"}, {"frequency_cm-1": 136, "symmetry": "B2g", "allowed_in": "Raman", "gruneisen_parameter": -0.2, "slope_cm-1_per_GPa": -0.1, "kinetic_energy_and_motion": "Ru 90%"}, {"frequency_cm-1": 140, "symmetry": "B3u", "allowed_in": "infrared", "gruneisen_parameter": 0.3, "slope_cm-1_per_GPa": 0.1, "kinetic_energy_and_motion": "Ru 76%, Ti 16%"}, {"frequency_cm-1": 166, "symmetry": "B1u", "allowed_in": "infrared", "gruneisen_parameter": 0.8, "slope_cm-1_per_GPa": 0.5, "kinetic_energy_and_motion": "Ru 68%, Ti 25%"}, {"frequency_cm-1": 167, "symmetry": "B1g", "allowed_in": "Raman", "gruneisen_parameter": -3.5, "slope_cm-1_per_GPa": -2.3, "kinetic_energy_and_motion": "O 100%"}, {"frequency_cm-1": 187, "symmetry": "B2u", "allowed_in": "infrared", "gruneisen_parameter": 2.0, "slope_cm-1_per_GPa": 1.4, "kinetic_energy_and_motion": "Ru 81%"}, {"frequency_cm-1": 213, "symmetry": "B1u", "allowed_in": "infrared", "gruneisen_parameter": 2.09, "slope_cm-1_per_GPa": 1.7, "kinetic_energy_and_motion": "Ru 81%, O 15%"}, {"frequency_cm-1": 215, "symmetry": "B3u", "allowed_in": "infrared", "gruneisen_parameter": 1.63, "slope_cm-1_per_GPa": 1.4, "kinetic_energy_and_motion": "Ru 74%, Ti 17%"}, {"frequency_cm-1": 216, "symmetry": "B3g", "allowed_in": "Raman", "gruneisen_parameter": 1.26, "slope_cm-1_per_GPa": 1.1, "kinetic_energy_and_motion": "Ru 94%"}, {"frequency_cm-1": 222, "symmetry": "B1u", "allowed_in": "infrared", "gruneisen_parameter": 1.1, "slope_cm-1_per_GPa": 0.9, "kinetic_energy_and_motion": "Ru 51%, Ti 43%"}, {"frequency_cm-1": 226, "symmetry": "B2g", "allowed_in": "Raman", "gruneisen_parameter": 1.21, "slope_cm-1_per_GPa": 1.1, "kinetic_energy_and_motion": "Ru 94%"}, {"frequency_cm-1": 231, "symmetry": "B2u", "allowed_in": "infrared", "gruneisen_parameter": 0.85, "slope_cm-1_per_GPa": 0.8, "kinetic_energy_and_motion": "O 53%, Ru 40%"}, {"frequency_cm-1": 237, "symmetry": "Ag", "allowed_in": "Raman", "gruneisen_parameter": 0.94, "slope_cm-1_per_GPa": 0.9, "kinetic_energy_and_motion": "Ru 90%"}, {"frequency_cm-1": 242, "symmetry": "B2g", "allowed_in": "Raman", "gruneisen_parameter": 1.29, "slope_cm-1_per_GPa": 1.2, "kinetic_energy_and_motion": "Ru 61%, O 39%"}, {"frequency_cm-1": 243, "symmetry": "B3g", "allowed_in": "Raman", "gruneisen_parameter": 1.33, "slope_cm-1_per_GPa": 1.2, "kinetic_energy_and_motion": "Ru 60%, O 40%"}, {"frequency_cm-1": 250, "symmetry": "B3u", "allowed_in": "infrared", "gruneisen_parameter": 1.83, "slope_cm-1_per_GPa": 1.8, "kinetic_energy_and_motion": "O 41%, Ru 31%, Ti 28%"}, {"frequency_cm-1": 253, "symmetry": "Ag", "allowed_in": "Raman", "gruneisen_parameter": 1.08, "slope_cm-1_per_GPa": 1.1, "kinetic_energy_and_motion": "Ru 90%"}, {"frequency_cm-1": 282, "symmetry": "Ag", "allowed_in": "Raman", "gruneisen_parameter": 1.17, "slope_cm-1_per_GPa": 1.3, "kinetic_energy_and_motion": "Ru 87%"}, {"frequency_cm-1": 292, "symmetry": "Au", "allowed_in": "neither Raman nor infrared", "gruneisen_parameter": -0.4, "slope_cm-1_per_GPa": -0.5, "kinetic_energy_and_motion": "O 100%"}, {"frequency_cm-1": 293, "symmetry": "B1u", "allowed_in": "infrared", "gruneisen_parameter": 1.47, "slope_cm-1_per_GPa": 1.7, "kinetic_energy_and_motion": "Ru 69%, Ti 20%"}, {"frequency_cm-1": 300, "symmetry": "B3u", "allowed_in": "infrared", "gruneisen_parameter": 2.68, "slope_cm-1_per_GPa": 3.1, "kinetic_energy_and_motion": "Ru 74%, Ti 21%"}, {"frequency_cm-1": 301, "symmetry": "B2u", "allowed_in": "infrared", "gruneisen_parameter": 0.42, "slope_cm-1_per_GPa": 0.5, "kinetic_energy_and_motion": "O 78%, Ru 22%"}, {"frequency_cm-1": 307, "symmetry": "B1g", "allowed_in": "Raman", "gruneisen_parameter": -0.1, "slope_cm-1_per_GPa": -0.1, "kinetic_energy_and_motion": "O 100%"}, {"frequency_cm-1": 314, "symmetry": "B2u", "allowed_in": "infrared", "gruneisen_parameter": 1.1, "slope_cm-1_per_GPa": 1.3, "kinetic_energy_and_motion": "Ru 60%, O 26%"}, {"frequency_cm-1": 317, "symmetry": "B1g", "allowed_in": "Raman", "gruneisen_parameter": -0.05, "slope_cm-1_per_GPa": -0.1, "kinetic_energy_and_motion": "O 100%"}, {"frequency_cm-1": 317, "symmetry": "B2g", "allowed_in": "Raman", "gruneisen_parameter": 0.13, "slope_cm-1_per_GPa": 0.2, "kinetic_energy_and_motion": "O 97%"}, {"frequency_cm-1": 318, "symmetry": "Au", "allowed_in": "neither Raman nor infrared", "gruneisen_parameter": 0.03, "slope_cm-1_per_GPa": 0.0, "kinetic_energy_and_motion": "O 100%"}, {"frequency_cm-1": 334, "symmetry": "B3u", "allowed_in": "infrared", "gruneisen_parameter": 0.58, "slope_cm-1_per_GPa": 0.8, "kinetic_energy_and_motion": "O 69%, Ru 23%"}, {"frequency_cm-1": 340, "symmetry": "Au", "allowed_in": "neither Raman nor infrared", "gruneisen_parameter": 0.18, "slope_cm-1_per_GPa": 0.2, "kinetic_energy_and_motion": "O 100%"}, {"frequency_cm-1": 348, "symmetry": "B1g", "allowed_in": "Raman", "gruneisen_parameter": 0.3, "slope_cm-1_per_GPa": 0.4, "kinetic_energy_and_motion": "O 100%"}, {"frequency_cm-1": 362, "symmetry": "B2u", "allowed_in": "infrared", "gruneisen_parameter": 0.61, "slope_cm-1_per_GPa": 0.8, "kinetic_energy_and_motion": "O 66%, Ru 23%"}, {"frequency_cm-1": 375, "symmetry": "B3g", "allowed_in": "Raman", "gruneisen_parameter": 1.42, "slope_cm-1_per_GPa": 2.1, "kinetic_energy_and_motion": "O 60%, Ru 40%"}, {"frequency_cm-1": 391, "symmetry": "B2g", "allowed_in": "Raman", "gruneisen_parameter": 0.49, "slope_cm-1_per_GPa": 0.7, "kinetic_energy_and_motion": "O 62%, Ru 38%"}, {"frequency_cm-1": 398, "symmetry": "B3u", "allowed_in": "infrared", "gruneisen_parameter": 0.91, "slope_cm-1_per_GPa": 1.4, "kinetic_energy_and_motion": "O 70%, Ru 24%"}, {"frequency_cm-1": 402, "symmetry": "B2u", "allowed_in": "infrared", "gruneisen_parameter": 1.24, "slope_cm-1_per_GPa": 1.9, "kinetic_energy_and_motion": "O 69%, Ru 23%"}, {"frequency_cm-1": 408, "symmetry": "B1g", "allowed_in": "Raman", "gruneisen_parameter": 0.43, "slope_cm-1_per_GPa": 0.7, "kinetic_energy_and_motion": "O 100%"}, {"frequency_cm-1": 413, "symmetry": "B1u", "allowed_in": "infrared", "gruneisen_parameter": 1.29, "slope_cm-1_per_GPa": 2.1, "kinetic_energy_and_motion": "O 85%"}, {"frequency_cm-1": 425, "symmetry": "B2u", "allowed_in": "infrared", "gruneisen_parameter": 1.71, "slope_cm-1_per_GPa": 2.8, "kinetic_energy_and_motion": "O 91%"}, {"frequency_cm-1": 453, "symmetry": "B1u", "allowed_in": "infrared", "gruneisen_parameter": 1.85, "slope_cm-1_per_GPa": 3.2, "kinetic_energy_and_motion": "O 89%; stretches Ru–O"}, {"frequency_cm-1": 464, "symmetry": "B3g", "allowed_in": "Raman", "gruneisen_parameter": 1.82, "slope_cm-1_per_GPa": 3.3, "kinetic_energy_and_motion": "O 97%"}, {"frequency_cm-1": 470, "symmetry": "Ag", "allowed_in": "Raman", "gruneisen_parameter": 2.04, "slope_cm-1_per_GPa": 3.7, "kinetic_energy_and_motion": "O 93%; stretches Ru–O and Ti–O"}, {"frequency_cm-1": 481, "symmetry": "B3u", "allowed_in": "infrared", "gruneisen_parameter": 2.27, "slope_cm-1_per_GPa": 4.2, "kinetic_energy_and_motion": "O 90%; stretches Ru–O"}, {"frequency_cm-1": 491, "symmetry": "B2u", "allowed_in": "infrared", "gruneisen_parameter": 1.92, "slope_cm-1_per_GPa": 3.6, "kinetic_energy_and_motion": "O 96%; stretches Ru–O"}, {"frequency_cm-1": 492, "symmetry": "B2g", "allowed_in": "Raman", "gruneisen_parameter": 1.69, "slope_cm-1_per_GPa": 3.2, "kinetic_energy_and_motion": "O 97%; stretches Ru–O"}, {"frequency_cm-1": 493, "symmetry": "Ag", "allowed_in": "Raman", "gruneisen_parameter": 1.77, "slope_cm-1_per_GPa": 3.4, "kinetic_energy_and_motion": "O 92%; stretches Ru–O"}, {"frequency_cm-1": 498, "symmetry": "B2g", "allowed_in": "Raman", "gruneisen_parameter": 2.05, "slope_cm-1_per_GPa": 3.9, "kinetic_energy_and_motion": "O 94%; stretches Ru–O"}, {"frequency_cm-1": 499, "symmetry": "B1u", "allowed_in": "infrared", "gruneisen_parameter": 1.67, "slope_cm-1_per_GPa": 3.2, "kinetic_energy_and_motion": "O 91%; stretches Ru–O"}, {"frequency_cm-1": 506, "symmetry": "B1u", "allowed_in": "infrared", "gruneisen_parameter": 1.47, "slope_cm-1_per_GPa": 2.9, "kinetic_energy_and_motion": "O 90%; stretches Ru–O"}, {"frequency_cm-1": 508, "symmetry": "Ag", "allowed_in": "Raman", "gruneisen_parameter": 1.65, "slope_cm-1_per_GPa": 3.2, "kinetic_energy_and_motion": "O 97%; stretches Ru–O"}, {"frequency_cm-1": 509, "symmetry": "B3g", "allowed_in": "Raman", "gruneisen_parameter": 1.71, "slope_cm-1_per_GPa": 3.4, "kinetic_energy_and_motion": "O 98%; stretches Ru–O"}, {"frequency_cm-1": 533, "symmetry": "B2g", "allowed_in": "Raman", "gruneisen_parameter": 1.45, "slope_cm-1_per_GPa": 3.0, "kinetic_energy_and_motion": "O 100%; stretches Ru–O"}, {"frequency_cm-1": 551, "symmetry": "B1u", "allowed_in": "infrared", "gruneisen_parameter": 1.34, "slope_cm-1_per_GPa": 2.9, "kinetic_energy_and_motion": "O 93%; stretches Ru–O"}, {"frequency_cm-1": 555, "symmetry": "B3u", "allowed_in": "infrared", "gruneisen_parameter": 1.82, "slope_cm-1_per_GPa": 3.9, "kinetic_energy_and_motion": "O 95%; stretches Ru–O"}, {"frequency_cm-1": 584, "symmetry": "B2u", "allowed_in": "infrared", "gruneisen_parameter": 2.31, "slope_cm-1_per_GPa": 5.2, "kinetic_energy_and_motion": "O 92%; stretches Ru–O"}, {"frequency_cm-1": 603, "symmetry": "B3g", "allowed_in": "Raman", "gruneisen_parameter": 2.42, "slope_cm-1_per_GPa": 5.7, "kinetic_energy_and_motion": "O 94%; stretches Ru–O"}, {"frequency_cm-1": 616, "symmetry": "B1u", "allowed_in": "infrared", "gruneisen_parameter": 1.87, "slope_cm-1_per_GPa": 4.5, "kinetic_energy_and_motion": "O 93%; stretches Ru–O"}, {"frequency_cm-1": 618, "symmetry": "Ag", "allowed_in": "Raman", "gruneisen_parameter": 1.91, "slope_cm-1_per_GPa": 4.6, "kinetic_energy_and_motion": "O 92%; stretches Ru–O"}, {"frequency_cm-1": 628, "symmetry": "B3g", "allowed_in": "Raman", "gruneisen_parameter": 2.01, "slope_cm-1_per_GPa": 4.9, "kinetic_energy_and_motion": "O 94%; stretches Ru–O"}, {"frequency_cm-1": 628, "symmetry": "B3u", "allowed_in": "infrared", "gruneisen_parameter": 2.19, "slope_cm-1_per_GPa": 5.3, "kinetic_energy_and_motion": "O 95%; stretches Ru–O"}, {"frequency_cm-1": 630, "symmetry": "B2u", "allowed_in": "infrared", "gruneisen_parameter": 2.05, "slope_cm-1_per_GPa": 5.0, "kinetic_energy_and_motion": "O 91%; stretches Ru–O"}, {"frequency_cm-1": 641, "symmetry": "Ag", "allowed_in": "Raman", "gruneisen_parameter": 2.02, "slope_cm-1_per_GPa": 5.0, "kinetic_energy_and_motion": "O 96%; stretches Ru–O"}, {"frequency_cm-1": 645, "symmetry": "B3u", "allowed_in": "infrared", "gruneisen_parameter": 2.19, "slope_cm-1_per_GPa": 5.5, "kinetic_energy_and_motion": "O 91%; stretches Ru–O"}, {"frequency_cm-1": 651, "symmetry": "B2g", "allowed_in": "Raman", "gruneisen_parameter": 1.92, "slope_cm-1_per_GPa": 4.8, "kinetic_energy_and_motion": "O 95%; stretches Ru–O"}, {"frequency_cm-1": 664, "symmetry": "Ag", "allowed_in": "Raman", "gruneisen_parameter": 2.03, "slope_cm-1_per_GPa": 5.2, "kinetic_energy_and_motion": "O 99%; stretches Ru–O"}, {"frequency_cm-1": 666, "symmetry": "B1u", "allowed_in": "infrared", "gruneisen_parameter": 1.94, "slope_cm-1_per_GPa": 5.0, "kinetic_energy_and_motion": "O 97%; stretches Ru–O"}, {"frequency_cm-1": 667, "symmetry": "B1u", "allowed_in": "infrared", "gruneisen_parameter": 1.8, "slope_cm-1_per_GPa": 4.7, "kinetic_energy_and_motion": "O 98%; stretches Ru–O"}, {"frequency_cm-1": 689, "symmetry": "Ag", "allowed_in": "Raman", "gruneisen_parameter": 1.82, "slope_cm-1_per_GPa": 4.8, "kinetic_energy_and_motion": "O 98%; stretches Ru–O"}, {"frequency_cm-1": 730, "symmetry": "Ag", "allowed_in": "Raman", "gruneisen_parameter": 1.7, "slope_cm-1_per_GPa": 4.8, "kinetic_energy_and_motion": "O 100%; stretches Ru–O"}], "bulk_modulus_GPa": 258, "percent_change_of_axes_for_1_percent_of_volume": {"a": 0.42, "b": 0.4, "c": 0.19}}, "structure": {"cell": {"a": 6.401, "b": 6.406, "c": 12.325}, "sites": [["Ti", "2a", 0, 0, 0], ["Ru", "2c", 0.5, 0.5, 0], ["Ru", "4i", 0, 0, 0.2483], ["Ru", "4j", 0.5, 0, 0.126], ["Ru", "4j", 0.5, 0, 0.3744], ["O", "4e", 0.3061, 0, 0], ["O", "4f", 0.1958, 0.5, 0], ["O", "8l", 0, 0.1962, 0.374], ["O", "8l", 0, 0.1973, 0.1222], ["O", "8m", 0.3018, 0, 0.2499]], "relaxed_in": "r²SCAN", "starting_structure": "an ordered model of a disordered alloy, made by putting other elements into a structure from the Materials Project or the Crystallography Open Database and relaxing it with the learned potential PET-OMat"}, "ground_state": {"method": "r²SCAN", "program": "dft", "energy_above_hull_meV_per_atom": 22, "magnetic_order": "ferrimagnetic"}, "notes_on_the_results": {"notes": ["If it's really a metal, free electrons largely hide the infrared lines.", "In its harmonic spectrum, by frozen waves, a mode at Γ or on the zone's boundary is too soft, beside the calculation's noise, to be sure of its frequency or that it's real.", "The remaining notes are on the crystal's structure and ground state.", "The ground state leaves out spin–orbit coupling, which is strong on Ru, and can change or remove the moments, and with them the order and any gap."]}, "run_times": {"this_property": ["r²SCAN relaxation in a fixed cell, 6 runs (24 atoms, 360 k-points, spin-polarised): from 37 s (2 steps) to 3.1 min (4 steps) on 16 vCPUs (AMD EPYC), summing to 7.5 min.", "r²SCAN finite-difference Γ-point phonons with their ground state, 3 runs (24 atoms, 360 k-points, spin-polarised): 46 to 54 min each on 16 vCPUs (AMD EPYC), summing to 2.6 h.", "Together these used 43 vCPU-hours."]}}